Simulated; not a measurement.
{"formula": "Bi2Te3", "space_group": "R-3m", "property": "a dopant's or impurity's charge states, levels and formation energy", "of": {"defect": "K on Bi's site"}, "series": ["Guests on Bi's site in Bi2Te3 (R-3m)", "K on Bi's site in different crystals"], "results": {"r²SCAN+rVV10": {"method": {"name": "r²SCAN+rVV10 supercell at one k-point, searched from several starting structures in PBEsol, corrected for its size, and set against HSE06's band edges, with the energies of the states that are stable or nearly so from a larger supercell of 95 atoms at four k-points", "program": "VASP 6.6.1 for the supercells and the alignment of the band edges, and our DFT code for the host's permittivities, gap in HSE06 and competing phases, with our own scripts for the search, the relaxations and the size correction", "known_error": "As it's run here, against 16 measured levels of s and p elements on a site (12 in Si or Ge), this method was 0.09 eV off on average, or 7% of the gap (34% at worst), where guessing mid-gap is 31% off. That passed our mark. It gave no value for 2 more. For impurities of all sorts it missed our pass mark in Ge, since it lacked over a fifth of the levels and it often mistook the change from one guest to another: 29 levels were 24% of the gap off on average, and mostly too high. The tests of the method as it's run here weren't blind: the calculation, and our rules for which values count, were refined after results on those cases had been seen, though nothing was fitted to them. Formation energies were checked only for 8 interstitial 3d metals in Si, and were 0.43 eV (16%) from measured ones on average, and mostly too low.", "formation_energies": "They are VASP's, all shifted by under 0.01 eV, which is our DFT code's difference from it on single points at a charge of −2, each with its own elements. That is because VASP's PAW files here are lighter."}, "values": {"host_band_gap_in_HSE06_eV": 0.84, "stable_charges": [0, -2], "further_charges_may_be_stable": true, "transition_levels": [{"charges": "0/-2", "above_valence_band_eV": 0.04, "below_conduction_band_eV": 0.8}], "formation_energy_with_fermi_level_at_valence_band_top_eV": {"0": 1.52, "-2": 1.6}, "formation_energy_with_fermi_level_in_mid_gap_eV": 0.76, "growth_for_these_energies": {"favours_the_defect": "most", "chemical_potentials_from_elements_at_0_K_eV": {"K": -2.24, "Bi": -0.67}, "in_equilibrium_with": ["elemental Te", "solid KBiTe₂ (structure by analogy)"]}}, "bader_charges": {"method": "Bader's partition of r²SCAN+rVV10's density in our DFT code, on VASP's structures and spins, in units of e. They are usually much smaller than formal charges.", "by_the_cell's_charge": {"0": {"guest": 0.77, "atom_that_it_replaces": 0.74, "nearest_neighbours": [{"element": "Te", "count": 6, "mean_charge": -0.56, "in_the_perfect_crystal": -0.54}]}, "−2": {"guest": 0.74, "atom_that_it_replaces": 0.74, "nearest_neighbours": [{"element": "Te", "count": 6, "mean_charge": -0.64, "in_the_perfect_crystal": -0.54}]}}}, "second_code": {"method": "Our DFT code repeated the stable states in r²SCAN+rVV10 as single points on VASP's structures and spins, with its own PAW files and its own energies of the elements. It then searched each for a lower electronic state, with the spin free and the atoms held. The structures, the band edges, any change in a larger supercell and any hydrogen-like estimate are taken from the first calculation, so those aren't checked.", "levels_above_valence_band": {"(0/−2)": {"VASP_eV": 0.04, "dft_eV": 0.06, "difference_as_percent_of_the_gap": 1.8}}, "formation_energy_from_the_elements_in_mid_gap": {"VASP_eV": -0.8, "dft_eV": -0.81, "difference_as_percent": -0.5}, "search_by_charge": {"0": "It found no state more than 0.05 eV lower.", "−2": "It found no state more than 0.05 eV lower."}}}, "HSE06": {"method": {"name": "HSE06 supercell at one k-point, with the atoms relaxed from where r²SCAN+rVV10 left them after a search in PBEsol, and corrected for its size, with r²SCAN+rVV10's changes of energy in a larger supercell of 95 atoms at four k-points", "program": "Our DFT code, after the semilocal runs in VASP 6.6.1, with our own scripts for the search, the relaxations and the size correction", "known_error": "As it's run here, against 18 measured levels of s and p elements on a site (13 in Si or Ge), this method was 0.08 eV off on average, or 9% of the gap (36% at worst), and mostly too high, where guessing mid-gap is 32% off. That passed our mark. For impurities of all sorts it missed our pass mark in Ge, since it lacked over a fifth of the levels and it often mistook the change from one guest to another: 30 levels were 24% of the gap off on average, and mostly too high. The tests of the method as it's run here weren't blind: the calculation, and our rules for which values count, were refined after results on those cases had been seen, though nothing was fitted to them."}, "values": {"host_band_gap_eV": 0.86, "stable_charges": [0, -2], "further_charges_may_be_stable": true, "transition_levels": [{"charges": "0/-2", "above_valence_band_eV": 0.11, "below_conduction_band_eV": 0.75}]}}, "DD-RSH-CAM": {"method": {"name": "DD-RSH-CAM supercell at one k-point, with the atoms relaxed from where r²SCAN+rVV10 left them after a search in PBEsol, and corrected for its size, with r²SCAN+rVV10's changes of energy in a larger supercell of 95 atoms at four k-points", "program": "Our DFT code, after the semilocal runs in VASP 6.6.1, with our own scripts for the search, the relaxations and the size correction", "known_error": "As it's run here, against 16 measured levels of s and p elements on a site (13 in Si or Ge), this method was 0.10 eV off on average, or 10% of the gap (42% at worst), and mostly too high, where guessing mid-gap is 31% off. That passed our mark. It gave no value for 2 more. For impurities of all sorts it missed our pass mark in Ge, since it lacked over a fifth of the levels and it often mistook the change from one guest to another: 30 levels were 23% of the gap off on average, and mostly too high. The tests of the method as it's run here weren't blind: the calculation, and our rules for which values count, were refined after results on those cases had been seen, though nothing was fitted to them."}, "values": {"host_band_gap_eV": 0.7, "stable_charges": [0, -1, -2], "further_charges_may_be_stable": true, "transition_levels": [{"charges": "0/-1", "rests_on": "a hydrogen-like model with r²SCAN's band mass", "above_valence_band_eV": 0.0, "below_conduction_band_eV": 0.7, "kind": "shallow acceptor"}, {"charges": "-1/-2", "rests_on": "a hydrogen-like model with r²SCAN's band mass", "above_valence_band_eV": 0.0, "below_conduction_band_eV": 0.7, "kind": "shallow acceptor"}]}}}, "agreement": "The functionals r²SCAN+rVV10, HSE06 and DD-RSH-CAM agree that this defect can turn negative (an acceptor level), but not on its charges: in r²SCAN+rVV10 and HSE06 it is stable at a charge of 0 and −2; in DD-RSH-CAM at 0, −1 and −2. A level counts here however deep it is, and needn't dope the crystal. Further charges may be stable in each. The one level that can be compared is (0/−2): r²SCAN+rVV10 and HSE06 put it 5% and 13% of the way up their gaps, and differ by 8% of the gap. These results aren't independent: the hybrids start from r²SCAN+rVV10's structures and spins, or from each other's, and try no other charge, and r²SCAN+rVV10 takes HSE06's band edges.", "formation_energy_from_the_elements_in_mid_gap": {"about": "The guest comes from its element at 0 K, and any atom that it replaces returns to its own, so no compound limits their chemical potentials. The Fermi level is in the middle of HSE06's gap, and each method has its own lowest charge there. The elements have r²SCAN's structures and magnetic orders in each method, but for weak moments and moves worth under 0.05 eV, and any change that r²SCAN found in a larger supercell is added in each. Unless it's noted otherwise, the r²SCAN and rev-vdW-DF2 values are VASP's, shifted by our DFT code's difference from it on single points in r²SCAN. The HSE06 value comes from the same code and supercells as its levels, with no dispersion forces. The rev-vdW-DF2 value comes from single points in VASP on r²SCAN's structures and spins, at each charge within 0.5 eV of the lowest in r²SCAN. HSE06's and rev-vdW-DF2's formation energies haven't been checked against measurements.", "r²SCAN+rVV10": {"program": "VASP, shifted towards our DFT code", "charge": -2, "energy_eV": -0.81}, "HSE06": {"program": "our DFT code", "charge": -2, "energy_eV": -0.68, "by_charge_with_fermi_level_at_valence_band_top_eV": {"0": -0.04, "−2": 0.19}}, "rev-vdW-DF2": {"program": "VASP, shifted towards our DFT code", "charge": -2, "energy_eV": -0.54}, "agreement": {"on_the_sign": "they agree", "spread_eV": 0.27, "spread_as_percent_of_the_mean_size": 40}}, "explaining_quantities": {"about": "These are for the first supercell, and the charges that came out stable, except those whose energy is only an estimate. Each functional relaxes from the last one's structure, and stops once it's predicted to gain under 8 meV more (16 in r²SCAN, after its first step), so distances may be a few hundredths of an Å off its own minimum, or still the last one's. One k-point can split bonds that should be equal, by as much as 6% for a soft centre in a narrow gap, and so a splitting of that size doesn't show a real distortion. A guest's move off its site may be false too. Orbitals are Kohn–Sham ones at the supercell's one k-point, which misses the band edges, and count from that functional's own valence-band top with no correction for the cell's charge, so they aren't transition levels. The nearest atoms needn't all be bonded.", "host_band_edges_on_r²SCAN+rVV10's_structure_with_the_mean_potentials_aligned": {"r²SCAN+rVV10": {"valence_band_top_eV": 0.0, "conduction_band_bottom_eV": 0.66}, "HSE06": {"valence_band_top_eV": -0.18, "conduction_band_bottom_eV": 0.66}}, "host_static_permittivity_in_r²SCAN_principal_values": [23.5, 102.9, 102.9], "r²SCAN+rVV10": {"moments_and_shares": "within VASP's atomic spheres", "nearest_atoms_of_the_replaced_atom_Å": {"Te": [3.05, 3.08, 3.11, 3.25, 3.27, 3.28]}, "by_charge": {"0": {"nearest_atoms_Å": {"Te": [3.3, 3.31, 3.34, 3.4, 3.55, 3.58]}, "guest_off_its_site_Å": 0.31, "largest_move_of_a_host_atom_Å": 0.81, "the_cell's_moment_μB": 0, "highest_filled_orbital": {"eV": -0.25, "percent_on_the_guest": 0}, "lowest_empty_orbital": {"eV": 0.46, "percent_on_the_guest": 3}}, "-2": {"nearest_atoms_Å": {"Te": [3.28, 3.3, 3.31, 3.31, 3.34, 3.34]}, "guest_off_its_site_Å": 0.04, "largest_move_of_a_host_atom_Å": 0.22, "the_cell's_moment_μB": 0, "highest_filled_orbital": {"eV": -0.26, "percent_on_the_guest": 1}, "lowest_empty_orbital": {"eV": 1.19, "percent_on_the_guest": 0}}}}, "HSE06": {"moments_and_shares": "Hirshfeld's and Voronoi's, in our DFT code", "nearest_atoms_of_the_replaced_atom_Å": {"Te": [3.05, 3.07, 3.09, 3.25, 3.27, 3.27]}, "by_charge": {"0": {"nearest_atoms_Å": {"Te": [3.32, 3.34, 3.37, 3.42, 3.57, 3.59]}, "guest_off_its_site_Å": 0.29, "largest_move_of_a_host_atom_Å": 0.83, "the_cell's_moment_μB": 0, "highest_filled_orbital": {"eV": -0.25, "percent_on_the_guest": 1}, "lowest_empty_orbital": {"eV": 0.96, "percent_on_the_guest": 4}}, "-2": {"nearest_atoms_Å": {"Te": [3.33, 3.34, 3.34, 3.34, 3.37, 3.37]}, "guest_off_its_site_Å": 0.02, "largest_move_of_a_host_atom_Å": 0.29, "the_cell's_moment_μB": 0, "highest_filled_orbital": {"eV": -0.26, "percent_on_the_guest": 1}, "lowest_empty_orbital": {"eV": 1.48, "percent_on_the_guest": 0}}}}, "DD-RSH-CAM": {"moments_and_shares": "Hirshfeld's and Voronoi's, in our DFT code", "nearest_atoms_of_the_replaced_atom_Å": {"Te": [3.05, 3.08, 3.11, 3.25, 3.27, 3.28]}, "by_charge": {"-2": {"nearest_atoms_Å": {"Te": [3.33, 3.34, 3.34, 3.34, 3.37, 3.37]}, "guest_off_its_site_Å": 0.03, "largest_move_of_a_host_atom_Å": 0.28, "the_cell's_moment_μB": 0, "highest_filled_orbital": {"eV": -0.28, "percent_on_the_guest": 1}, "lowest_empty_orbital": {"eV": 1.29, "percent_on_the_guest": 0}}}}}, "structure": {"host": {"relaxed_in": "r²SCAN+rVV10", "relaxed_by": "our DFT code", "cell": {"a": 4.395, "c": 31.38}, "sites": [["Bi", "6c", 0, 0, 0.3984], ["Te", "3a", 0, 0, 0], ["Te", "6c", 0, 0, 0.2137]], "starting_structure": "a measured one from the Crystallography Open Database"}, "defect_in_r²SCAN+rVV10": {"supercell_vectors_Å": [[-10.987, 3.806, 0.0], [-2.197, 6.344, -10.46], [-2.197, -8.881, -10.46]], "the_16_nearest_atoms_from_the_guest_by_charge_Å": {"0": [["Te", -2.36, -1.65, 1.61], ["Te", 2.34, -1.64, 1.67], ["Te", 2.24, 1.06, -2.24], ["Te", -2.22, 1.05, -2.35], ["Te", 0.03, 2.82, 2.15], ["Te", -0.04, -2.77, -2.27], ["Bi", 2.26, 3.66, -0.09], ["Bi", -2.2, 3.74, -0.03], ["Bi", -4.36, -0.3, -0.16], ["Bi", 4.38, -0.31, -0.13], ["Bi", 2.21, -3.95, -0.16], ["Bi", -2.19, -3.99, -0.18], ["Bi", -2.15, -1.26, -4.17], ["Bi", 0.05, 2.35, -4.31], ["Bi", 2.21, -1.5, -4.25], ["Te", 2.26, 1.02, 4.43]], "-2": [["Te", 0.0, 2.66, 1.92], ["Te", 2.33, -1.42, 1.86], ["Te", -2.36, -1.42, 1.83], ["Te", -0.05, -2.59, -2.06], ["Te", 2.27, 1.34, -2.06], ["Te", -2.26, 1.33, -2.08], ["Bi", 2.13, 3.78, 0.12], ["Bi", -2.14, 3.78, 0.11], ["Bi", -4.35, -0.06, 0.06], ["Bi", 2.21, -3.77, 0.07], ["Bi", 4.38, -0.08, 0.09], ["Bi", -2.23, -3.78, 0.07], ["Bi", -2.18, -1.23, -4.04], ["Bi", 2.2, -1.25, -4.03], ["Bi", 0.01, 2.55, -4.04], ["Te", 0.03, -2.49, 4.61]]}}}, "notes": {"on all the methods": ["Charges from 0 to −2 were calculated, in a supercell of 50 atoms whose images lie 11.6 Å apart. There, at one mean-value k-point, away from Γ, VASP relaxed 49 defect structures with PBEsol, and then, with r²SCAN+rVV10, the best at each charge that the defect held. A relaxation stops, often at its first step in the second functional, once it is predicted to gain under 4 meV more in the first or 8 meV in the second (16 after its first step), and that gain is counted. One that runs out of steps may have up to 50 meV left. The size correction (after Kumagai and Oba) uses a static permittivity of 23 to 103 by axis. Of the structures in PBEsol, 28 began from random distortions, at charges of 0, −1 and −2, and 17 of these came to no usable end. Where PBEsol left other forms near the best there, the lowest few were relaxed in r²SCAN+rVV10 too. That stage found no clearly lower state that is counted.", "No run was made at a positive charge, since the search stops where PBEsol shows no level of the defect's own for more holes, so such a state isn't ruled out.", "Only the nearest neighbours are listed, so longer bonds may be left out.", "Every value leaves out spin–orbit coupling, which in r²SCAN+rVV10 narrows the host's gap by 0.60 eV (88%).", "The host was relaxed with its symmetry kept. On a coarser k-mesh that both codes took, VASP's gap with the supercell's PAW files differs from our DFT code's in HSE06 by −0.060 eV (−7.1%), and in DD-RSH-CAM by −0.023 eV (−3.4%). The conduction-band bottom is set by our DFT code's gap, so depths below it from VASP's cells would change by as much against VASP's own.", "DD-RSH-CAM's share of exact exchange comes from the electronic permittivity in r²SCAN, and wasn't made self-consistent. Fitted to the screening in the random-phase approximation on r²SCAN's bands, its inverse range is 1.16 Å⁻¹.", "Spin–orbit coupling closes the host's gap in r²SCAN, or nearly does, and may invert its bands, so that gap's change may understate how far the edges move.", "The search can still miss a lower structure. In 91 settled defects of a random sample, twelve further random starting structures at each charge that they held lowered the least energy at some Fermi level by over 0.1 eV in 11, in r²SCAN's first supercell. The median of those falls was 0.4 eV (17% of the gap), and the largest 1.9 eV. Counting unstable charges too, 27 of 424 states fell by over 0.1 eV. This record's values include no such further random structures.", "To scale any error here, 0.1 eV is 12% of this crystal's gap in HSE06. The tests and other runs of ours that the methods' notes cite mostly used earlier builds of the programs."], "on r²SCAN+rVV10": ["Aligned by the mean electrostatic potential, HSE06's valence-band top lies 0.18 eV below r²SCAN+rVV10's, and its conduction-band bottom level with r²SCAN+rVV10's, whose gap is 0.66 eV with the supercell's settings. Unless it is said below, a deep level stays put while those edges move, so its depth changes by that edge's shift.", "With r²SCAN+rVV10, VASP also relaxed the states that are stable or nearly so in a larger supercell, of 95 atoms whose images lie 15.2 Å apart, and corrected them likewise. That changed their energies by −0.01 eV at 0, −0.11 eV at −1 and −0.11 eV at −2. In that cell they and the perfect crystal were last relaxed with four k-points in place of one, which by itself changed their energies by up to 0.23 eV, except that a state with a trapped or a widely spread carrier kept one, and takes that change from a state without it. The results include those changes, while the structures are the first cell's. Any other charge takes the change of the nearest one that was repeated. Counting from the valence-band top, the first cell alone gave (0/−2) at 0.09 eV. A still larger cell might move the formation energy by up to as much again, either way.", "The level (0/−2) takes more than one electron at once, but there the charge −1 lies 0.04 eV higher by a hydrogen-like estimate, so near that a negative U isn't shown.", "At a charge of −2, it has 6 Te at 3.28 to 3.34 Å, where Bi had 6 Te at 3.06 to 3.26 Å. At a charge of 0, it has 6 Te at 3.30 to 3.58 Å, where Bi had 6 Te at 3.06 to 3.26 Å, and lies 0.3 Å off the site, and one Te atom has moved 0.8 Å away from the defect's site, and two Te have formed a bond of 2.77 Å.", "With the Fermi level less than 0.04 eV below the conduction-band bottom its energy is below zero, so it would form until it had pushed the Fermi level back.", "The chemical potentials rest on energies at 0 K in r²SCAN+rVV10, by our DFT code, of the elements, the host and any competing phases, each relaxed within its symmetry and searched for lower magnetic states in small cells. Those phases were picked from lists of known and predicted crystals by earlier calculations and learned potentials' estimates, so one may have been missed. Unmeasured cells that seem to be only the host with a little of the guest weren't counted.", "The potentials depend on a compound of which our lists have no measured structure. If it isn't really so stable, the defect would usually cost less.", "This K has no valence electron left to give once the defect's charge is −2, so at 0 the further holes are on the host's atoms."], "on HSE06": ["Our DFT code then relaxed the perfect cell and three of the defect's structures in HSE06, on the same lattice but without dispersion forces. The perfect cell's atoms moved by up to 0.03 Å, which gained 0.03 eV, and the defect's structures were given the same moves beforehand. The valence-band top and the gap of 0.86 eV are HSE06's by our DFT code for the crystal's own cell, whose atoms were relaxed likewise, but on a k-mesh and with its symmetry kept. That widened the gap by 0.02 eV.", "At each structure's end our DFT code searched for a lower electronic state, with the net spin free. The atoms were held in that search, so it can miss a state that is lower only once they have moved. For the states that count it found none more than 0.03 eV lower.", "With r²SCAN+rVV10, VASP also relaxed the states that are stable or nearly so in a larger supercell, of 95 atoms whose images lie 15.2 Å apart, and corrected them likewise. That changed their energies by −0.01 eV at 0, −0.11 eV at −1 and −0.11 eV at −2. In that cell they and the perfect crystal were last relaxed with four k-points in place of one, which by itself changed their energies by up to 0.23 eV, except that a state with a trapped or a widely spread carrier kept one, and takes that change from a state without it. HSE06 wasn't run in that cell, and its energies at those charges are given the same changes. Any other charge takes the change of the nearest one that was repeated.", "As the Fermi level rises through the gap, the defect's charge goes from 0 to −2. (0/−2) lies 0.11 eV above the valence-band top and 0.75 eV below the conduction-band bottom. It takes more than one electron at once (negative U), and there the charge −1 lies 0.11 eV higher by a hydrogen-like estimate. No positive state was found to be stable in the gap.", "Counting from the valence-band top, the study from r²SCAN+rVV10's energies, in HSE06's gap of 0.84 eV on r²SCAN's structure, has (0/−2) at 0.04 eV.", "At a charge of −2, it has 6 Te at 3.33 to 3.37 Å, where Bi had 6 Te at 3.05 to 3.25 Å. At a charge of 0, it has 6 Te at 3.32 to 3.59 Å, where Bi had 6 Te at 3.05 to 3.25 Å, and lies 0.3 Å off the site, and one Te atom has moved 0.8 Å away from the defect's site, and two Te have formed a bond of 2.72 Å.", "The defect's own relaxation in HSE06 gained 0.05 eV at 0, 0.03 eV at −1 and 0.02 eV at −2.", "This K has no valence electron left to give once the defect's charge is −2, so at 0 the further holes are on the host's atoms."], "on DD-RSH-CAM": ["Our DFT code then relaxed the perfect cell and three of the defect's structures in DD-RSH-CAM, on the same lattice but without dispersion forces. The perfect cell's atoms hardly moved. The valence-band top and the gap of 0.70 eV are DD-RSH-CAM's by our DFT code for the crystal's own cell, whose atoms were relaxed likewise, but on a k-mesh and with its symmetry kept. That hardly changed the gap. DD-RSH-CAM's share of exact exchange falls from 100% at short range to 4% at long range, which is the inverse of the crystal's electronic permittivity, and is half way between at 0.4 Å.", "At each structure's end our DFT code searched for a lower electronic state, with the net spin free. The atoms were held in that search, so it can miss a state that is lower only once they have moved. For the states that count it found none more than 0.03 eV lower.", "With r²SCAN+rVV10, VASP also relaxed the states that are stable or nearly so in a larger supercell, of 95 atoms whose images lie 15.2 Å apart, and corrected them likewise. That changed their energies by −0.01 eV at 0, −0.11 eV at −1 and −0.11 eV at −2. In that cell they and the perfect crystal were last relaxed with four k-points in place of one, which by itself changed their energies by up to 0.23 eV, except that a state with a trapped or a widely spread carrier kept one, and takes that change from a state without it. DD-RSH-CAM wasn't run in that cell, and its energies at those charges are given the same changes. Any other charge takes the change of the nearest one that was repeated.", "As the Fermi level rises through the gap, the defect's charge goes from 0 to −1, then −2. (0/−1) is shallow: no deeper state of its hole was found, and a hydrogen-like model with a calculated band mass of 0.22 free-electron masses binds it by under 0.01 eV. (−1/−2) is shallow: no deeper state of its hole was found, and a hydrogen-like model with a calculated band mass of 0.22 free-electron masses binds it by under 0.01 eV. No positive state was found to be stable in the gap.", "Counting from the valence-band top, the study from r²SCAN+rVV10's energies, in HSE06's gap of 0.8 eV, has (0/−2) at 0.04 eV. That puts (0/−2) 0.80 eV below HSE06's conduction-band bottom.", "At a charge of −2, it has 6 Te at 3.33 to 3.37 Å, where Bi had 6 Te at 3.06 to 3.26 Å.", "At a charge of 0 it can rearrange, but the best such structure that was found misses being stable by 0.06 eV where it comes nearest: it has 6 Te at 3.33 to 3.59 Å, where Bi had 6 Te at 3.06 to 3.26 Å, and lies 0.3 Å off the site, and one Te atom has moved 0.8 Å away from the defect's site, and two Te have formed a bond of 2.74 Å.", "The defect's own relaxation in DD-RSH-CAM gained 0.02 eV at 0, 0.01 eV at −1 and 0.01 eV at −2.", "A shallow level's depth isn't the hybrid's own, since the model takes the mass and permittivity that the study in r²SCAN used."]}, "run_times": ["HSE06 single point, with a search for lower states, in our DFT code (50 atoms): 195 s on 8 vCPUs (AMD EPYC).", "HSE06 relaxation, with a search for lower states, in our DFT code (50 atoms): 16 s on one H200.", "HSE06 band edges of the host in our DFT code, 2 runs (5 atoms): 8 to 13 s each on 16 vCPUs (AMD EPYC, Intel Xeon).", "HSE06 relaxation of the host's own cell in our DFT code (5 atoms): 56 s on 8 vCPUs (Intel Xeon).", "HSE06 relaxation, with a search for lower states, in our DFT code, 3 runs (50 atoms): 590 to 653 s each on 8 vCPUs (Intel Xeon).", "DD-RSH-CAM single point, with a search for lower states, in our DFT code (50 atoms): 228 s on 8 vCPUs (AMD EPYC).", "DD-RSH-CAM relaxation, with a search for lower states, in our DFT code, 4 runs (50 atoms): 136 to 528 s each on 8 vCPUs (AMD EPYC).", "DD-RSH-CAM band edges of the host in our DFT code (5 atoms): 8 s on 16 vCPUs (AMD EPYC).", "DD-RSH-CAM relaxation of the host's own cell in our DFT code (5 atoms): 15 s on 8 vCPUs (AMD EPYC).", "HSE06 single point of a reference in our DFT code, 2 runs (1 to 2 atoms): 9 to 16 s each on 8 vCPUs (AMD EPYC).", "r²SCAN+rVV10 single point, with a search for lower states, in our DFT code, 3 runs (50 atoms): 40 to 64 s each on 8 vCPUs (AMD EPYC, Intel Xeon).", "r²SCAN+rVV10 single point of a reference in our DFT code, 2 runs (1 to 2 atoms): 5 to 6 s each on 8 vCPUs (Intel Xeon)."]}